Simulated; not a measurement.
{"formula": "V3NiIr2", "space_group": "Cmmm", "property": "plasma frequency and Fermi velocity", "method": {"name": "r²SCAN", "program": "The DFT code and BoltzTraP2 26.3.1", "known_error": "In our tests on 28 metals, its plasma frequencies missed the measured ones by 13% in the median and were mostly too high, most of all in the magnets Fe and FeSn, at 1.7 and 2.6 times the measured."}, "notes": ["BoltzTraP2 interpolated the bands from 430 irreducible k-points. The sums over the Fermi surface are at 300 K, without spin–orbit coupling. The plasma frequency is Drude's, unscreened. All electrons are taken to have one mean free path λ, which isn't calculated. Correlations that make electrons heavier are left out.", "These are the figures of the magnetic order that is given, and can change much with that order."], "caution": "The crystal's structure or ground state is in some doubt; see the notes after the results.", "values": {"plasma_frequency_eV": 4.98, "rms_fermi_velocity_1e5_m_per_s": 3.8, "resistivity_times_mean_free_path_1e-16_ohm_m2": 8.4, "lowest_plasma_frequency_eV": 3.82, "highest_plasma_frequency_eV": 5.81, "resistivity_times_mean_free_path_along_best_axis_1e-16_ohm_m2": 6.67, "resistivity_times_mean_free_path_along_worst_axis_1e-16_ohm_m2": 12.8}, "structure": {"cell": {"a": 3.776, "b": 11.245, "c": 3.679}, "sites": [["V", "2a", 0, 0, 0], ["V", "4i", 0, 0.3373, 0], ["Ni", "2c", 0.5, 0, 0.5], ["Ir", "4j", 0, 0.1616, 0.5]], "relaxed_in": "r²SCAN", "starting_structure": "a calculated one from the Alexandria database"}, "ground_state": {"method": "r²SCAN", "program": "dft", "energy_above_hull_meV_per_atom": 48, "magnetic_order": "antiferromagnetic"}, "notes_on_the_results": {"notes": ["The plasma frequency is 5.81 eV along c, 5.10 along a and 3.82 along b, with a root mean square of 4.98. On their own k-mesh, these sums have 0.85 states per eV and atom at the Fermi level.", "The resistivity times λ is 6.67 × 10⁻¹⁶ Ω m² along c, 7.74 along a and 12.8 along b, with a harmonic mean of 8.40.", "The remaining notes are on the crystal's structure and ground state.", "DFT often gives a metal weak moments that the real one lacks, so this one's may not be real."]}, "run_times": {"this_property": ["r²SCAN single point with band energies, 3 runs (6 atoms, 1,200 k-points, spin-polarised): from 21 s (bands at 170 k-points) to 30 s (bands at 430 k-points) on 16 vCPUs (AMD EPYC), summing to 79 s.", "BoltzTraP2, band interpolation and Boltzmann transport, 2 runs (6 atoms, 14 bands): 8 s (170 irreducible k-points) and 10 s (430 irreducible k-points) on 4 vCPUs (AMD EPYC).", "Together these used 22 vCPU-minutes."]}}